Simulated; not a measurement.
{"material": "amorphous Al₀.₉La₀.₁O₁.₅ on 4H-SiC", "family": "amorphous insulators on GaN and silicon carbide", "design": {"channel": "4H-SiC", "host": "Al", "guest": "La", "share": 0.1, "nitrogen": 0}, "what": "one periodic stack of amorphous Al₀.₉La₀.₁O₁.₅ and 4H-SiC(0001), with two interfaces", "formula": "Al40La4C120H24O78Si120", "method": "Quenched from the melt with the learned potential PET-MAD, and partly relaxed in r²SCAN with the channel's inner planes held. The barriers use this stack's line-up, HSE06 edges for the channel, and dielectric-dependent PBE0 edges for the vibrating glass. The channel is two mirrored halves, whose backs are capped with hydrogen and face each other across a gap.", "check_against_measurements": {"summary": "Barriers for holes were compared with 18 photoemission values from three groups, mostly of simple oxides on GaN. A change of insulator within one group's values was 0.63 eV off, against 1.03 eV for predicting no change, but among the metal oxides alone it was hardly better than predicting no change. Barriers for electrons failed the same check (1.6 eV off, no better than no change), and oxynitrides, the interface's own dipole and the other properties are unchecked.", "properties": {"barrier for holes": {"bar": "missed, with an error in a change of 0.63 eV, where 0.5 was allowed and predicting no change gives 1.03", "least_change_taken_as_resolved": "0.65 eV"}}, "failed": {"barrier for electrons": "an error in a change of 1.63 eV, against a bar of 0.50 and 1.60 for predicting no change"}}, "known_limit": "Against 12 measured cases on GaN and SiC, ten of this method's conduction edges were within about 0.8 eV, as often high as low. MgO's was about 3 eV too low, and that of an oxide of Al and Ti 1.5 eV too high. So a change in the barrier for electrons between insulators was no better than predicting none.", "caveats": ["By our own rule, a cell is partly crystallised if its cations' strongest Bragg peak is over half a perfect crystal's. Glassy ones have 0.15 to 0.4 of it, and some lie between.", "The hybrid's gaps of these glasses can miss those of real films by about 2 eV either way. Silica's is 9.9 eV against a measured 8.9 (Afanas'ev and Stesmans, 2000), and MgO's barriers on GaN are 2.3 eV for holes and 0.1 for electrons, against a measured 1.2 and 2.8 (Supardan and colleagues, 2019)."], "against_photoemission": "This very pair wasn't compared. In the check's Al₂O₃ on 4H-SiC, the insulator's conduction edge over the channel's valence edge is 0.82 eV below one group's measured value, and the barrier for holes is 0.71 eV above one group's measured value. This design may miss by another amount.", "quench_ps": 13.8, "partly_crystallised": false, "strongest_bragg_peak_of_the_cations": 0.201, "barriers_ev": {"electrons": 0.969, "holes": 2.961}, "r2scan_gap_at_one_k_point_ev": 2.107, "largest_force_left_ev_angstrom": 0.106, "structure_from_learned_potential": {"lattice_angstrom": [[9.228, 5.328, 0.0], [-9.228, 5.328, 0.0], [0.0, 0.0, 44.589]], "sites_fractional": [["Si", 0.9996, 0.5053, 0.6165], ["Si", 0.1681, 0.845, 0.616], ["Si", 0.9974, 0.0085, 0.6171], ["Si", 0.1633, 0.3359, 0.6142], ["Si", 0.3318, 0.6739, 0.6144], ["Si", 0.3336, 0.1745, 0.6139], ["Si", 0.4956, 0.5035, 0.614], ["Si", 0.6628, 0.8371, 0.6154], ["Si", 0.5005, 0.0067, 0.6142], ["Si", 0.6622, 0.3386, 0.6157], ["Si", 0.8425, 0.6735, 0.6142], ["Si", 0.8312, 0.1744, 0.6143], ["C", 0.165, 0.6746, 0.6018], ["C", 0.3335, 0.006, 0.6007], ["C", 0.1638, 0.1697, 0.6008], ["C", 0.331, 0.5054, 0.6], ["C", 0.499, 0.8379, 0.6003], ["C", 0.4987, 0.3397, 0.6001], ["C", 0.6691, 0.6708, 0.6024], ["C", 0.8305, 0.0039, 0.6016], ["C", 0.6648, 0.1734, 0.6004], ["C", 0.8327, 0.5026, 0.6011], ["C", 0.0024, 0.8435, 0.6011], ["C", 0.9994, 0.3396, 0.6007], ["Si", 0.1661, 0.6681, 0.5588], ["Si", 0.333, 0.0004, 0.5582], ["Si", 0.1656, 0.1666, 0.5584], ["Si", 0.3327, 0.5007, 0.558], ["Si", 0.4999, 0.834, 0.5581], ["Si", 0.4998, 0.3344, 0.558], ["Si", 0.6672, 0.6673, 0.5587], ["Si", 0.833, 0.0005, 0.5587], ["Si", 0.6663, 0.1681, 0.5582], ["Si", 0.8332, 0.4999, 0.5585], ["Si", 0.0008, 0.8357, 0.5585], ["Si", 0.9999, 0.3349, 0.5584], ["C", 0.1667, 0.5, 0.5441], ["C", 0.3333, 0.8333, 0.5441], ["C", 0.1667, 1.0, 0.5441], ["C", 0.3333, 0.3333, 0.5441], ["C", 0.5, 0.6667, 0.5441], ["C", 0.5, 0.1667, 0.5441], ["C", 0.6667, 0.5, 0.5441], ["C", 0.8333, 0.8333, 0.5441], ["C", 0.6667, 1.0, 0.5441], ["C", 0.8333, 0.3333, 0.5441], ["C", 0.0, 0.6667, 0.5441], ["C", 0.0, 0.1667, 0.5441], ["Si", 0.1667, 0.5, 0.5017], ["Si", 0.3333, 0.8333, 0.5017], ["Si", 0.1667, 1.0, 0.5017], ["Si", 0.3333, 0.3333, 0.5017], ["Si", 0.5, 0.6667, 0.5017], ["Si", 0.5, 0.1667, 0.5017], ["Si", 0.6667, 0.5, 0.5017], ["Si", 0.8333, 0.8333, 0.5017], ["Si", 0.6667, 1.0, 0.5017], ["Si", 0.8333, 0.3333, 0.5017], ["Si", 0.0, 0.6667, 0.5017], ["Si", 0.0, 0.1667, 0.5017], ["C", 0.1667, 0.6667, 0.4875], ["C", 0.3333, 0.0, 0.4875], ["C", 0.1667, 0.1667, 0.4875], ["C", 0.3333, 0.5, 0.4875], ["C", 0.5, 0.8333, 0.4875], ["C", 0.5, 0.3333, 0.4875], ["C", 0.6667, 0.6667, 0.4875], ["C", 0.8333, 0.0, 0.4875], ["C", 0.6667, 0.1667, 0.4875], ["C", 0.8333, 0.5, 0.4875], ["C", 0.0, 0.8333, 0.4875], ["C", 0.0, 0.3333, 0.4875], ["Si", 0.1667, 0.6667, 0.4452], ["Si", 0.3333, 0.0, 0.4452], ["Si", 0.1667, 0.1667, 0.4452], ["Si", 0.3333, 0.5, 0.4452], ["Si", 0.5, 0.8333, 0.4452], ["Si", 0.5, 0.3333, 0.4452], ["Si", 0.6667, 0.6667, 0.4452], ["Si", 0.8333, 0.0, 0.4452], ["Si", 0.6667, 0.1667, 0.4452], ["Si", 0.8333, 0.5, 0.4452], ["Si", 0.0, 0.8333, 0.4452], ["Si", 0.0, 0.3333, 0.4452], ["C", 1.0, 0.5, 0.4312], ["C", 0.1667, 0.8333, 0.4312], ["C", 0.0, 0.0, 0.4312], ["C", 0.1667, 0.3333, 0.4312], ["C", 0.3333, 0.6667, 0.4312], ["C", 0.3333, 0.1667, 0.4312], ["C", 0.5, 0.5, 0.4312], ["C", 0.6667, 0.8333, 0.4312], ["C", 0.5, 1.0, 0.4312], ["C", 0.6667, 0.3333, 0.4312], ["C", 0.8333, 0.6667, 0.4312], ["C", 0.8333, 0.1667, 0.4312], ["Si", 1.0, 0.5, 0.3887], ["Si", 0.1667, 0.8333, 0.3887], ["Si", 0.0, 0.0, 0.3887], ["Si", 0.1667, 0.3333, 0.3887], ["Si", 0.3333, 0.6667, 0.3887], ["Si", 0.3333, 0.1667, 0.3887], ["Si", 0.5, 0.5, 0.3887], ["Si", 0.6667, 0.8333, 0.3887], ["Si", 0.5, 1.0, 0.3887], ["Si", 0.6667, 0.3333, 0.3887], ["Si", 0.8333, 0.6667, 0.3887], ["Si", 0.8333, 0.1667, 0.3887], ["C", 0.1667, 0.6667, 0.3746], ["C", 0.3333, 0.0, 0.3746], ["C", 0.1667, 0.1667, 0.3746], ["C", 0.3333, 0.5, 0.3746], ["C", 0.5, 0.8333, 0.3746], ["C", 0.5, 0.3333, 0.3746], ["C", 0.6667, 0.6667, 0.3746], ["C", 0.8333, 0.0, 0.3746], ["C", 0.6667, 0.1667, 0.3746], ["C", 0.8333, 0.5, 0.3746], ["C", 0.0, 0.8333, 0.3746], ["C", 0.0, 0.3333, 0.3746], ["H", 0.1667, 0.6667, 0.3506], ["H", 0.3333, 0.0, 0.3506], ["H", 0.1667, 0.1667, 0.3506], ["H", 0.3333, 0.5, 0.3506], ["H", 0.5, 0.8333, 0.3506], ["H", 0.5, 0.3333, 0.3506], ["H", 0.6667, 0.6667, 0.3506], ["H", 0.8333, 0.0, 0.3506], ["H", 0.6667, 0.1667, 0.3506], ["H", 0.8333, 0.5, 0.3506], ["H", 0.0, 0.8333, 0.3506], ["H", 0.0, 0.3333, 0.3506], ["Si", 0.0037, 0.5007, 0.0021], ["Si", 0.1663, 0.8346, 0.0002], ["Si", 0.0018, 1.0, 0.0004], ["Si", 0.1736, 0.3388, 0.9996], ["Si", 0.3408, 0.6719, 0.0014], ["Si", 0.3349, 0.1663, 0.001], ["Si", 0.5023, 0.5038, 0.0001], ["Si", 0.6758, 0.8323, 0.0018], ["Si", 0.4982, 0.0004, 0.9996], ["Si", 0.6691, 0.3343, 0.9999], ["Si", 0.8357, 0.6655, 0.9989], ["Si", 0.8307, 0.1596, 0.9988], ["C", 0.1721, 0.6702, 0.0143], ["C", 0.3335, 0.0005, 0.0147], ["C", 0.1698, 0.1699, 0.0133], ["C", 0.3366, 0.5034, 0.0148], ["C", 0.5066, 0.837, 0.0135], ["C", 0.5009, 0.335, 0.0133], ["C", 0.6685, 0.6639, 0.0148], ["C", 0.8372, 0.9999, 0.0149], ["C", 0.6669, 0.166, 0.0134], ["C", 0.8355, 0.499, 0.0142], ["C", 0.0006, 0.8333, 0.0145], ["C", 0.0013, 0.33, 0.013], ["Si", 0.1677, 0.6677, 0.0568], ["Si", 0.3332, 0.0002, 0.0568], ["Si", 0.1671, 0.1673, 0.0564], ["Si", 0.3338, 0.5005, 0.0569], ["Si", 0.5011, 0.8342, 0.0565], ["Si", 0.5001, 0.3337, 0.0564], ["Si", 0.6671, 0.666, 0.0567], ["Si", 0.8341, 1.0, 0.0568], ["Si", 0.6668, 0.1666, 0.0561], ["Si", 0.8334, 0.4998, 0.0565], ["Si", 0.9997, 0.8331, 0.0564], ["Si", 0.9999, 0.3321, 0.0561], ["C", 0.1667, 0.5, 0.0705], ["C", 0.3333, 0.8333, 0.0705], ["C", 0.1667, 1.0, 0.0705], ["C", 0.3333, 0.3333, 0.0705], ["C", 0.5, 0.6667, 0.0705], ["C", 0.5, 0.1667, 0.0705], ["C", 0.6667, 0.5, 0.0705], ["C", 0.8333, 0.8333, 0.0705], ["C", 0.6667, 1.0, 0.0705], ["C", 0.8333, 0.3333, 0.0705], ["C", 0.0, 0.6667, 0.0705], ["C", 0.0, 0.1667, 0.0705], ["Si", 0.1667, 0.5, 0.1129], ["Si", 0.3333, 0.8333, 0.1129], ["Si", 0.1667, 1.0, 0.1129], ["Si", 0.3333, 0.3333, 0.1129], ["Si", 0.5, 0.6667, 0.1129], ["Si", 0.5, 0.1667, 0.1129], ["Si", 0.6667, 0.5, 0.1129], ["Si", 0.8333, 0.8333, 0.1129], ["Si", 0.6667, 1.0, 0.1129], ["Si", 0.8333, 0.3333, 0.1129], ["Si", 0.0, 0.6667, 0.1129], ["Si", 0.0, 0.1667, 0.1129], ["C", 0.1667, 0.6667, 0.1271], ["C", 0.3333, 0.0, 0.1271], ["C", 0.1667, 0.1667, 0.1271], ["C", 0.3333, 0.5, 0.1271], ["C", 0.5, 0.8333, 0.1271], ["C", 0.5, 0.3333, 0.1271], ["C", 0.6667, 0.6667, 0.1271], ["C", 0.8333, 0.0, 0.1271], ["C", 0.6667, 0.1667, 0.1271], ["C", 0.8333, 0.5, 0.1271], ["C", 0.0, 0.8333, 0.1271], ["C", 0.0, 0.3333, 0.1271], ["Si", 0.1667, 0.6667, 0.1694], ["Si", 0.3333, 0.0, 0.1694], ["Si", 0.1667, 0.1667, 0.1694], ["Si", 0.3333, 0.5, 0.1694], ["Si", 0.5, 0.8333, 0.1694], ["Si", 0.5, 0.3333, 0.1694], ["Si", 0.6667, 0.6667, 0.1694], ["Si", 0.8333, 0.0, 0.1694], ["Si", 0.6667, 0.1667, 0.1694], ["Si", 0.8333, 0.5, 0.1694], ["Si", 0.0, 0.8333, 0.1694], ["Si", 0.0, 0.3333, 0.1694], ["C", 1.0, 0.5, 0.1834], ["C", 0.1667, 0.8333, 0.1834], ["C", 0.0, 0.0, 0.1834], ["C", 0.1667, 0.3333, 0.1834], ["C", 0.3333, 0.6667, 0.1834], ["C", 0.3333, 0.1667, 0.1834], ["C", 0.5, 0.5, 0.1834], ["C", 0.6667, 0.8333, 0.1834], ["C", 0.5, 1.0, 0.1834], ["C", 0.6667, 0.3333, 0.1834], ["C", 0.8333, 0.6667, 0.1834], ["C", 0.8333, 0.1667, 0.1834], ["Si", 1.0, 0.5, 0.2259], ["Si", 0.1667, 0.8333, 0.2259], ["Si", 0.0, 0.0, 0.2259], ["Si", 0.1667, 0.3333, 0.2259], ["Si", 0.3333, 0.6667, 0.2259], ["Si", 0.3333, 0.1667, 0.2259], ["Si", 0.5, 0.5, 0.2259], ["Si", 0.6667, 0.8333, 0.2259], ["Si", 0.5, 1.0, 0.2259], ["Si", 0.6667, 0.3333, 0.2259], ["Si", 0.8333, 0.6667, 0.2259], ["Si", 0.8333, 0.1667, 0.2259], ["C", 0.1667, 0.6667, 0.24], ["C", 0.3333, 0.0, 0.24], ["C", 0.1667, 0.1667, 0.24], ["C", 0.3333, 0.5, 0.24], ["C", 0.5, 0.8333, 0.24], ["C", 0.5, 0.3333, 0.24], ["C", 0.6667, 0.6667, 0.24], ["C", 0.8333, 0.0, 0.24], ["C", 0.6667, 0.1667, 0.24], ["C", 0.8333, 0.5, 0.24], ["C", 0.0, 0.8333, 0.24], ["C", 0.0, 0.3333, 0.24], ["H", 0.1667, 0.6667, 0.264], ["H", 0.3333, 0.0, 0.264], ["H", 0.1667, 0.1667, 0.264], ["H", 0.3333, 0.5, 0.264], ["H", 0.5, 0.8333, 0.264], ["H", 0.5, 0.3333, 0.264], ["H", 0.6667, 0.6667, 0.264], ["H", 0.8333, 0.0, 0.264], ["H", 0.6667, 0.1667, 0.264], ["H", 0.8333, 0.5, 0.264], ["H", 0.0, 0.8333, 0.264], ["H", 0.0, 0.3333, 0.264], ["O", 0.4482, 0.0491, 0.7548], ["O", 0.0118, 0.0052, 0.9636], ["O", 0.1647, 0.0767, 0.7038], ["O", 0.702, 0.0137, 0.6975], ["Al", 0.5446, 0.1384, 0.8296], ["O", 0.3651, 0.8502, 0.8937], ["Al", 0.0134, 0.3243, 0.7397], ["Al", 0.2542, 0.0318, 0.6745], ["O", 0.5553, 0.4136, 0.7069], ["O", 0.8883, 0.0499, 0.9058], ["O", 0.4745, 0.9979, 0.9633], ["O", 0.8313, 0.1847, 0.65], ["O", 0.0961, 0.6358, 0.8344], ["O", 0.0035, 0.0077, 0.8602], ["Al", 0.8218, 0.6808, 0.7896], ["O", 0.2695, 0.4797, 0.8589], ["Al", 0.3162, 0.4997, 0.6642], ["Al", 0.6474, 0.1457, 0.7614], ["O", 0.5017, 0.0033, 0.6507], ["O", 0.1391, 0.8976, 0.7455], ["O", 0.1328, 0.706, 0.7025], ["O", 0.3085, 0.5304, 0.7023], ["O", 0.2711, 0.7198, 0.7487], ["Al", 0.8732, 0.0733, 0.8659], ["Al", 0.9676, 0.5289, 0.8088], ["O", 0.4209, 0.9631, 0.8394], ["O", 0.8349, 0.3327, 0.9047], ["Al", 0.1377, 0.3929, 0.8894], ["Al", 0.0862, 0.6948, 0.743], ["Al", 0.1368, 0.116, 0.8875], ["O", 0.8877, 0.9358, 0.717], ["O", 0.598, 0.2538, 0.8625], ["O", 0.171, 0.3434, 0.6507], ["Al", 0.9978, 0.6562, 0.6746], ["O", 0.4775, 0.5055, 0.6512], ["O", 0.8345, 0.6564, 0.9634], ["Al", 0.5533, 0.9047, 0.6731], ["O", 0.5458, 0.1198, 0.9148], ["O", 0.6437, 0.8283, 0.6525], ["Al", 0.2752, 0.6733, 0.7073], ["Al", 0.4363, 0.8847, 0.7435], ["O", 0.8146, 0.1278, 0.9631], ["O", 0.8872, 0.8575, 0.7785], ["O", 0.1684, 0.9975, 0.9089], ["O", 0.1656, 0.8471, 0.9636], ["O", 0.4732, 0.2437, 0.8118], ["O", 0.1889, 0.3972, 0.7557], ["Al", 0.0019, 0.9489, 0.748], ["O", 0.9597, 0.6354, 0.7774], ["O", 0.3493, 0.6701, 0.9628], ["O", 0.688, 0.8211, 0.965], ["O", 0.618, 0.9539, 0.7557], ["Al", 0.3607, 0.3928, 0.9324], ["O", 0.3319, 0.2313, 0.7569], ["Al", 0.506, 0.2132, 0.9418], ["O", 0.6768, 0.1623, 0.8033], ["Al", 0.6885, 0.1993, 0.8883], ["Al", 0.2855, 0.173, 0.823], ["O", 0.2032, 0.2873, 0.9079], ["O", 0.6477, 0.3432, 0.6519], ["O", 0.03, 0.1123, 0.7626], ["Al", 0.5242, 0.697, 0.9425], ["O", 0.6874, 0.0558, 0.8679], ["O", 0.3395, 0.1767, 0.6502], ["O", 0.6385, 0.5494, 0.7818], ["Al", 0.6307, 0.3876, 0.7927], ["O", 0.3305, 0.1582, 0.9623], ["La", 0.1537, 0.8293, 0.8602], ["O", 0.4747, 0.3268, 0.9162], ["O", 0.6144, 0.7236, 0.7254], ["O", 0.8645, 0.602, 0.7078], ["O", 0.5913, 0.8734, 0.924], ["O", 0.1343, 0.5208, 0.912], ["O", 0.2026, 0.3732, 0.9621], ["O", 0.9801, 0.2281, 0.7044], ["O", 0.873, 0.6837, 0.6509], ["O", 0.4364, 0.8388, 0.7046], ["Al", 0.4562, 0.5869, 0.8708], ["O", 0.9927, 0.3694, 0.8088], ["Al", 0.1918, 0.2511, 0.7714], ["La", 0.4485, 0.4955, 0.7414], ["O", 0.8449, 0.2058, 0.7597], ["Al", 0.0104, 0.0819, 0.6909], ["Al", 0.4852, 0.3186, 0.876], ["O", 0.8467, 0.7496, 0.8279], ["Al", 0.814, 0.1967, 0.6871], ["O", 0.5711, 0.5044, 0.8629], ["Al", 0.5009, 0.8927, 0.8645], ["Al", 0.8052, 0.4358, 0.7275], ["Al", 0.3095, 0.0784, 0.7354], ["Al", 0.4675, 0.9364, 0.9255], ["O", 0.1652, 0.8596, 0.654], ["O", 0.3356, 0.6682, 0.6516], ["O", 0.2201, 0.2906, 0.8108], ["Al", 0.5558, 0.2708, 0.6859], ["O", 0.6867, 0.3384, 0.7597], ["O", 0.7796, 0.4774, 0.8206], ["La", 0.8871, 0.5384, 0.9251], ["O", 0.6565, 0.3299, 0.9633], ["O", 0.5382, 0.7575, 0.8576], ["O", 0.8727, 0.0601, 0.8217], ["Al", 0.9572, 0.9456, 0.8185], ["Al", 0.1324, 0.3684, 0.8317], ["Al", 0.8544, 0.1834, 0.7988], ["O", 0.003, 0.5205, 0.6531], ["O", 0.9857, 0.4758, 0.737], ["Al", 0.7141, 0.9123, 0.728], ["O", 0.3062, 0.1986, 0.8627], ["O", 0.9957, 0.0176, 0.654], ["Al", 0.7681, 0.5946, 0.8513], ["O", 0.8905, 0.6445, 0.8802], ["O", 0.1485, 0.9973, 0.8156], ["O", 0.4362, 0.5681, 0.9122], ["O", 0.0166, 0.2683, 0.8629], ["O", 0.4071, 0.102, 0.7001], ["Al", 0.1531, 0.9892, 0.9469], ["La", 0.688, 0.647, 0.6828], ["Al", 0.7826, 0.9882, 0.9377], ["O", 0.0273, 0.5102, 0.9659], ["O", 0.7224, 0.279, 0.7039], ["O", 0.492, 0.5164, 0.9627], ["Al", 0.1779, 0.5204, 0.9484]]}, "structure_after_r2scan": {"lattice_angstrom": [[9.228, 5.328, 0.0], [-9.228, 5.328, 0.0], [0.0, 0.0, 44.589]], "sites_fractional": [["Si", 0.9988, 0.5007, 0.6157], ["Si", 0.1681, 0.8411, 0.6156], ["Si", 0.9969, 0.0041, 0.6167], ["Si", 0.1619, 0.3316, 0.6136], ["Si", 0.3315, 0.6703, 0.614], ["Si", 0.3339, 0.1704, 0.6138], ["Si", 0.4943, 0.499, 0.6133], ["Si", 0.6624, 0.8327, 0.6149], ["Si", 0.5007, 0.0028, 0.6139], ["Si", 0.6621, 0.3354, 0.6154], ["Si", 0.8426, 0.67, 0.6141], ["Si", 0.8306, 0.1703, 0.6141], ["C", 0.1649, 0.671, 0.6016], ["C", 0.334, 0.0029, 0.6005], ["C", 0.1642, 0.1662, 0.6008], ["C", 0.33, 0.5021, 0.5997], ["C", 0.4987, 0.8345, 0.6], ["C", 0.4981, 0.336, 0.5999], ["C", 0.6688, 0.667, 0.6023], ["C", 0.8301, 0.0005, 0.6015], ["C", 0.6647, 0.1704, 0.6003], ["C", 0.8323, 0.4996, 0.6008], ["C", 0.0019, 0.8399, 0.601], ["C", 0.9983, 0.3354, 0.6003], ["Si", 0.1662, 0.6676, 0.5587], ["Si", 0.3332, 0.0, 0.5582], ["Si", 0.1657, 0.1659, 0.5584], ["Si", 0.3325, 0.5002, 0.5578], ["Si", 0.4998, 0.8336, 0.558], ["Si", 0.4997, 0.3336, 0.558], ["Si", 0.6674, 0.6667, 0.5586], ["Si", 0.8329, 0.9999, 0.5587], ["Si", 0.6662, 0.1676, 0.5583], ["Si", 0.833, 0.4993, 0.5585], ["Si", 0.0007, 0.835, 0.5585], ["Si", 0.9996, 0.334, 0.5582], ["C", 0.1667, 0.5, 0.5441], ["C", 0.3333, 0.8333, 0.5441], ["C", 0.1667, 1.0, 0.5441], ["C", 0.3333, 0.3333, 0.5441], ["C", 0.5, 0.6667, 0.5441], ["C", 0.5, 0.1667, 0.5441], ["C", 0.6667, 0.5, 0.5441], ["C", 0.8333, 0.8333, 0.5441], ["C", 0.6667, 1.0, 0.5441], ["C", 0.8333, 0.3333, 0.5441], ["C", 0.0, 0.6667, 0.5441], ["C", 0.0, 0.1667, 0.5441], ["Si", 0.1667, 0.5, 0.5017], ["Si", 0.3333, 0.8333, 0.5017], ["Si", 0.1667, 1.0, 0.5017], ["Si", 0.3333, 0.3333, 0.5017], ["Si", 0.5, 0.6667, 0.5017], ["Si", 0.5, 0.1667, 0.5017], ["Si", 0.6667, 0.5, 0.5017], ["Si", 0.8333, 0.8333, 0.5017], ["Si", 0.6667, 1.0, 0.5017], ["Si", 0.8333, 0.3333, 0.5017], ["Si", 0.0, 0.6667, 0.5017], ["Si", 0.0, 0.1667, 0.5017], ["C", 0.1667, 0.6667, 0.4875], ["C", 0.3333, 0.0, 0.4875], ["C", 0.1667, 0.1667, 0.4875], ["C", 0.3333, 0.5, 0.4875], ["C", 0.5, 0.8333, 0.4875], ["C", 0.5, 0.3333, 0.4875], ["C", 0.6667, 0.6667, 0.4875], ["C", 0.8333, 0.0, 0.4875], ["C", 0.6667, 0.1667, 0.4875], ["C", 0.8333, 0.5, 0.4875], ["C", 0.0, 0.8333, 0.4875], ["C", 0.0, 0.3333, 0.4875], ["Si", 0.1667, 0.6667, 0.4452], ["Si", 0.3333, 0.0, 0.4452], ["Si", 0.1667, 0.1667, 0.4452], ["Si", 0.3333, 0.5, 0.4452], ["Si", 0.5, 0.8333, 0.4452], ["Si", 0.5, 0.3333, 0.4452], ["Si", 0.6667, 0.6667, 0.4452], ["Si", 0.8333, 0.0, 0.4452], ["Si", 0.6667, 0.1667, 0.4452], ["Si", 0.8333, 0.5, 0.4452], ["Si", 0.0, 0.8333, 0.4452], ["Si", 0.0, 0.3333, 0.4452], ["C", 1.0, 0.5, 0.4312], ["C", 0.1667, 0.8333, 0.4312], ["C", 0.0, 0.0, 0.4312], ["C", 0.1667, 0.3333, 0.4312], ["C", 0.3333, 0.6667, 0.4312], ["C", 0.3333, 0.1667, 0.4312], ["C", 0.5, 0.5, 0.4312], ["C", 0.6667, 0.8333, 0.4312], ["C", 0.5, 1.0, 0.4312], ["C", 0.6667, 0.3333, 0.4312], ["C", 0.8333, 0.6667, 0.4312], ["C", 0.8333, 0.1667, 0.4312], ["Si", 1.0, 0.5, 0.3887], ["Si", 0.1667, 0.8333, 0.3887], ["Si", 0.0, 0.0, 0.3887], ["Si", 0.1667, 0.3333, 0.3887], ["Si", 0.3333, 0.6667, 0.3887], ["Si", 0.3333, 0.1667, 0.3887], ["Si", 0.5, 0.5, 0.3887], ["Si", 0.6667, 0.8333, 0.3887], ["Si", 0.5, 1.0, 0.3887], ["Si", 0.6667, 0.3333, 0.3887], ["Si", 0.8333, 0.6667, 0.3887], ["Si", 0.8333, 0.1667, 0.3887], ["C", 0.1667, 0.6667, 0.3746], ["C", 0.3333, 0.0, 0.3746], ["C", 0.1667, 0.1667, 0.3746], ["C", 0.3333, 0.5, 0.3746], ["C", 0.5, 0.8333, 0.3746], ["C", 0.5, 0.3333, 0.3746], ["C", 0.6667, 0.6667, 0.3746], ["C", 0.8333, 0.0, 0.3746], ["C", 0.6667, 0.1667, 0.3746], ["C", 0.8333, 0.5, 0.3746], ["C", 0.0, 0.8333, 0.3746], ["C", 0.0, 0.3333, 0.3746], ["H", 0.1667, 0.6667, 0.3506], ["H", 0.3333, 0.0, 0.3506], ["H", 0.1667, 0.1667, 0.3506], ["H", 0.3333, 0.5, 0.3506], ["H", 0.5, 0.8333, 0.3506], ["H", 0.5, 0.3333, 0.3506], ["H", 0.6667, 0.6667, 0.3506], ["H", 0.8333, 0.0, 0.3506], ["H", 0.6667, 0.1667, 0.3506], ["H", 0.8333, 0.5, 0.3506], ["H", 0.0, 0.8333, 0.3506], ["H", 0.0, 0.3333, 0.3506], ["Si", 0.0026, 0.4977, 0.0016], ["Si", 0.1652, 0.8311, 0.0002], ["Si", 0.0001, 0.9965, 0.0002], ["Si", 0.1717, 0.3347, 0.9995], ["Si", 0.3382, 0.6677, 0.001], ["Si", 0.3326, 0.1631, 0.0009], ["Si", 0.501, 0.4998, 0.0001], ["Si", 0.6737, 0.8285, 0.0015], ["Si", 0.4966, 0.9982, 0.9996], ["Si", 0.6676, 0.3305, 0.9995], ["Si", 0.8345, 0.6625, 0.9984], ["Si", 0.8284, 0.1555, 0.9983], ["C", 0.1705, 0.667, 0.0141], ["C", 0.3324, 0.9978, 0.0147], ["C", 0.1681, 0.1667, 0.0134], ["C", 0.3352, 0.5002, 0.0147], ["C", 0.5045, 0.8341, 0.013], ["C", 0.4998, 0.3317, 0.0132], ["C", 0.6674, 0.6611, 0.0146], ["C", 0.8354, 0.9966, 0.0146], ["C", 0.6658, 0.1632, 0.0133], ["C", 0.8344, 0.4961, 0.0137], ["C", 0.9992, 0.8302, 0.0143], ["C", 0.9994, 0.3267, 0.0127], ["Si", 0.1675, 0.6672, 0.0566], ["Si", 0.3331, 0.9998, 0.0567], ["Si", 0.1668, 0.1669, 0.0563], ["Si", 0.3335, 0.5001, 0.0568], ["Si", 0.5008, 0.8337, 0.0563], ["Si", 0.4999, 0.3332, 0.0562], ["Si", 0.667, 0.6654, 0.0566], ["Si", 0.8339, 0.9993, 0.0566], ["Si", 0.6666, 0.1661, 0.056], ["Si", 0.8332, 0.4992, 0.0562], ["Si", 0.9993, 0.8324, 0.0563], ["Si", 0.9994, 0.3312, 0.0559], ["C", 0.1667, 0.5, 0.0705], ["C", 0.3333, 0.8333, 0.0705], ["C", 0.1667, 1.0, 0.0705], ["C", 0.3333, 0.3333, 0.0705], ["C", 0.5, 0.6667, 0.0705], ["C", 0.5, 0.1667, 0.0705], ["C", 0.6667, 0.5, 0.0705], ["C", 0.8333, 0.8333, 0.0705], ["C", 0.6667, 1.0, 0.0705], ["C", 0.8333, 0.3333, 0.0705], ["C", 0.0, 0.6667, 0.0705], ["C", 0.0, 0.1667, 0.0705], ["Si", 0.1667, 0.5, 0.1129], ["Si", 0.3333, 0.8333, 0.1129], ["Si", 0.1667, 1.0, 0.1129], ["Si", 0.3333, 0.3333, 0.1129], ["Si", 0.5, 0.6667, 0.1129], ["Si", 0.5, 0.1667, 0.1129], ["Si", 0.6667, 0.5, 0.1129], ["Si", 0.8333, 0.8333, 0.1129], ["Si", 0.6667, 1.0, 0.1129], ["Si", 0.8333, 0.3333, 0.1129], ["Si", 0.0, 0.6667, 0.1129], ["Si", 0.0, 0.1667, 0.1129], ["C", 0.1667, 0.6667, 0.1271], ["C", 0.3333, 0.0, 0.1271], ["C", 0.1667, 0.1667, 0.1271], ["C", 0.3333, 0.5, 0.1271], ["C", 0.5, 0.8333, 0.1271], ["C", 0.5, 0.3333, 0.1271], ["C", 0.6667, 0.6667, 0.1271], ["C", 0.8333, 0.0, 0.1271], ["C", 0.6667, 0.1667, 0.1271], ["C", 0.8333, 0.5, 0.1271], ["C", 0.0, 0.8333, 0.1271], ["C", 0.0, 0.3333, 0.1271], ["Si", 0.1667, 0.6667, 0.1694], ["Si", 0.3333, 0.0, 0.1694], ["Si", 0.1667, 0.1667, 0.1694], ["Si", 0.3333, 0.5, 0.1694], ["Si", 0.5, 0.8333, 0.1694], ["Si", 0.5, 0.3333, 0.1694], ["Si", 0.6667, 0.6667, 0.1694], ["Si", 0.8333, 0.0, 0.1694], ["Si", 0.6667, 0.1667, 0.1694], ["Si", 0.8333, 0.5, 0.1694], ["Si", 0.0, 0.8333, 0.1694], ["Si", 0.0, 0.3333, 0.1694], ["C", 1.0, 0.5, 0.1834], ["C", 0.1667, 0.8333, 0.1834], ["C", 0.0, 0.0, 0.1834], ["C", 0.1667, 0.3333, 0.1834], ["C", 0.3333, 0.6667, 0.1834], ["C", 0.3333, 0.1667, 0.1834], ["C", 0.5, 0.5, 0.1834], ["C", 0.6667, 0.8333, 0.1834], ["C", 0.5, 1.0, 0.1834], ["C", 0.6667, 0.3333, 0.1834], ["C", 0.8333, 0.6667, 0.1834], ["C", 0.8333, 0.1667, 0.1834], ["Si", 1.0, 0.5, 0.2259], ["Si", 0.1667, 0.8333, 0.2259], ["Si", 0.0, 0.0, 0.2259], ["Si", 0.1667, 0.3333, 0.2259], ["Si", 0.3333, 0.6667, 0.2259], ["Si", 0.3333, 0.1667, 0.2259], ["Si", 0.5, 0.5, 0.2259], ["Si", 0.6667, 0.8333, 0.2259], ["Si", 0.5, 1.0, 0.2259], ["Si", 0.6667, 0.3333, 0.2259], ["Si", 0.8333, 0.6667, 0.2259], ["Si", 0.8333, 0.1667, 0.2259], ["C", 0.1667, 0.6667, 0.24], ["C", 0.3333, 0.0, 0.24], ["C", 0.1667, 0.1667, 0.24], ["C", 0.3333, 0.5, 0.24], ["C", 0.5, 0.8333, 0.24], ["C", 0.5, 0.3333, 0.24], ["C", 0.6667, 0.6667, 0.24], ["C", 0.8333, 0.0, 0.24], ["C", 0.6667, 0.1667, 0.24], ["C", 0.8333, 0.5, 0.24], ["C", 0.0, 0.8333, 0.24], ["C", 0.0, 0.3333, 0.24], ["H", 0.1667, 0.6667, 0.264], ["H", 0.3333, 0.0, 0.264], ["H", 0.1667, 0.1667, 0.264], ["H", 0.3333, 0.5, 0.264], ["H", 0.5, 0.8333, 0.264], ["H", 0.5, 0.3333, 0.264], ["H", 0.6667, 0.6667, 0.264], ["H", 0.8333, 0.0, 0.264], ["H", 0.6667, 0.1667, 0.264], ["H", 0.8333, 0.5, 0.264], ["H", 0.0, 0.8333, 0.264], ["H", 0.0, 0.3333, 0.264], ["O", 0.44, 0.0296, 0.7542], ["O", 0.0099, 0.9996, 0.9636], ["O", 0.1592, 0.061, 0.7036], ["O", 0.6941, 0.9929, 0.6968], ["Al", 0.5363, 0.1147, 0.8293], ["O", 0.3565, 0.831, 0.8938], ["Al", 0.0041, 0.3048, 0.7395], ["Al", 0.2506, 0.0229, 0.6739], ["O", 0.5434, 0.3953, 0.706], ["O", 0.8763, 0.0283, 0.9059], ["O", 0.4737, 0.001, 0.9628], ["O", 0.829, 0.1769, 0.6498], ["O", 0.0873, 0.6138, 0.8339], ["O", 0.9966, 0.9853, 0.8608], ["Al", 0.8115, 0.6546, 0.7902], ["O", 0.2615, 0.4563, 0.859], ["Al", 0.3131, 0.4922, 0.6636], ["Al", 0.639, 0.124, 0.7613], ["O", 0.5034, 0.9966, 0.6505], ["O", 0.1303, 0.8776, 0.7452], ["O", 0.1217, 0.6884, 0.7024], ["O", 0.3015, 0.5164, 0.7018], ["O", 0.2631, 0.7007, 0.7482], ["Al", 0.8654, 0.0505, 0.8662], ["Al", 0.9579, 0.5039, 0.8088], ["O", 0.4124, 0.9401, 0.8394], ["O", 0.8273, 0.3167, 0.9032], ["Al", 0.1298, 0.3711, 0.8898], ["Al", 0.0793, 0.6764, 0.7436], ["Al", 0.1335, 0.0976, 0.8872], ["O", 0.8808, 0.9154, 0.717], ["O", 0.591, 0.2332, 0.8616], ["O", 0.1681, 0.3384, 0.65], ["Al", 0.9839, 0.6328, 0.6752], ["O", 0.4733, 0.4972, 0.6504], ["O", 0.8334, 0.6519, 0.9628], ["Al", 0.5419, 0.8861, 0.6723], ["O", 0.5369, 0.1018, 0.9135], ["O", 0.6399, 0.8172, 0.6519], ["Al", 0.2652, 0.6568, 0.7069], ["Al", 0.428, 0.8658, 0.7431], ["O", 0.8082, 0.1199, 0.9627], ["O", 0.8772, 0.8308, 0.7787], ["O", 0.1641, 0.9807, 0.9092], ["O", 0.1667, 0.8426, 0.9637], ["O", 0.4634, 0.2177, 0.811], ["O", 0.178, 0.3734, 0.7554], ["Al", 0.9912, 0.9253, 0.7487], ["O", 0.9515, 0.6116, 0.7772], ["O", 0.3464, 0.6635, 0.9622], ["O", 0.6843, 0.8134, 0.9647], ["O", 0.6098, 0.9336, 0.7548], ["Al", 0.358, 0.3755, 0.9329], ["O", 0.3227, 0.2114, 0.7566], ["Al", 0.5019, 0.1922, 0.9425], ["O", 0.6679, 0.1373, 0.8029], ["Al", 0.6815, 0.1791, 0.8876], ["Al", 0.2771, 0.1491, 0.8228], ["O", 0.1993, 0.2683, 0.9081], ["O", 0.6471, 0.3397, 0.6517], ["O", 0.0196, 0.0872, 0.7638], ["Al", 0.5191, 0.683, 0.9425], ["O", 0.6795, 0.0351, 0.8673], ["O", 0.3418, 0.1711, 0.6504], ["O", 0.6285, 0.5253, 0.7812], ["Al", 0.6192, 0.3633, 0.7922], ["O", 0.3264, 0.1536, 0.9622], ["La", 0.1471, 0.8063, 0.8602], ["O", 0.4708, 0.3083, 0.9163], ["O", 0.6052, 0.7036, 0.7242], ["O", 0.8507, 0.5761, 0.7069], ["O", 0.5827, 0.8594, 0.9238], ["O", 0.1295, 0.5035, 0.9114], ["O", 0.2, 0.3651, 0.962], ["O", 0.9709, 0.2072, 0.7044], ["O", 0.8728, 0.6768, 0.651], ["O", 0.4266, 0.8222, 0.7041], ["Al", 0.4476, 0.5651, 0.8711], ["O", 0.9832, 0.3447, 0.809], ["Al", 0.1816, 0.2285, 0.7715], ["La", 0.4391, 0.4752, 0.741], ["O", 0.8371, 0.1847, 0.7595], ["Al", 0.0035, 0.0628, 0.6911], ["Al", 0.4783, 0.296, 0.8763], ["O", 0.8361, 0.7251, 0.8282], ["Al", 0.805, 0.176, 0.6868], ["O", 0.5623, 0.4818, 0.8629], ["Al", 0.4931, 0.8714, 0.8647], ["Al", 0.7952, 0.413, 0.7272], ["Al", 0.3017, 0.0602, 0.735], ["Al", 0.4574, 0.9197, 0.9256], ["O", 0.1683, 0.8566, 0.6531], ["O", 0.3375, 0.664, 0.6514], ["O", 0.2112, 0.2671, 0.8109], ["Al", 0.5477, 0.2548, 0.6846], ["O", 0.6777, 0.3152, 0.7593], ["O", 0.7702, 0.4567, 0.8199], ["La", 0.8742, 0.5179, 0.9256], ["O", 0.6532, 0.3203, 0.9628], ["O", 0.5261, 0.7341, 0.8571], ["O", 0.8635, 0.0347, 0.822], ["Al", 0.9482, 0.921, 0.8191], ["Al", 0.1242, 0.3453, 0.832], ["Al", 0.8461, 0.1577, 0.7986], ["O", 0.0009, 0.5104, 0.6522], ["O", 0.9766, 0.4552, 0.7361], ["Al", 0.7058, 0.8917, 0.7273], ["O", 0.3003, 0.1773, 0.8625], ["O", 0.9951, 0.0098, 0.6536], ["Al", 0.7589, 0.5706, 0.8516], ["O", 0.8823, 0.6218, 0.8803], ["O", 0.1393, 0.9729, 0.816], ["O", 0.4311, 0.551, 0.9122], ["O", 0.0101, 0.2449, 0.8632], ["O", 0.401, 0.0869, 0.6997], ["Al", 0.1491, 0.981, 0.9471], ["La", 0.68, 0.6286, 0.6818], ["Al", 0.7745, 0.9766, 0.9382], ["O", 0.0276, 0.5059, 0.9653], ["O", 0.713, 0.2592, 0.703], ["O", 0.4906, 0.5084, 0.9627], ["Al", 0.1761, 0.5114, 0.9478]]}, "definitions": "The barrier for holes is the channel's valence edge less the insulator's, and that for electrons is the insulator's conduction edge less the channel's. By our own rule, the glass's valence edge passes over one filled level for every 20 anions, which in oxides usually puts it 0.2 to 0.7 eV under the highest, and with nitrogen can put it further. Its conduction edge passes over up to as many empty levels that are spread over fewer than ten atoms.", "run_times": ["r²SCAN and HSE06 on the channel's crystal (8 atoms): 8 s on 16 vCPUs (Intel Xeon).", "melt, quench and vibrations of the glass with PET-MAD, 6 runs (120 atoms): 2,777 to 2,895 s each on 4 vCPUs (AMD EPYC).", "r²SCAN relaxation of the glass in the DFT code, 6 runs (120 atoms): 106 to 367 s each on 16 vCPUs (AMD EPYC, Intel Xeon).", "levels of the glass in the DFT code, once with HSE06 and twice with dielectric-dependent PBE0, 6 runs (120 atoms): 172 to 497 s each on 16 vCPUs (AMD EPYC, Intel Xeon).", "melt and quench of the insulator on the channel with PET-MAD, 10 runs (290 atoms): 788 to 1,749 s each on 16 vCPUs (AMD EPYC, Intel Xeon).", "r²SCAN relaxation of the stack in the DFT code, 10 runs (386 atoms): 160 to 285 s each on 16 vCPUs (AMD EPYC, Intel Xeon)."]}